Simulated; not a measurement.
{"formula": "K2SrPuF8", "space_group": "I-4m2", "property": "electric field gradients and quadrupole couplings", "method": {"name": "r²SCAN+U (U = 1 eV on Pu)", "program": "dft", "known_error": "In our tests on 74 crystals, none a known magnet or with a U, 83 quadrupole couplings lay typically 10% from the measured ones, but small ones can be far off, and in four salts with nearly degenerate d orbitals Fe's Mössbauer splittings were mostly 1.6 to 3 times too large."}, "notes": ["The gradients are for atoms at rest. Vzz is the tensor's principal value of largest size. A coupling is the size of eQVzz/h, for the isotope's tabulated quadrupole moment Q (Stone, IAEA, INDC(NDS)-0833, 2021). A site's number counts its element's sites in the structure's order.", "Spin–orbit coupling is left out, which can move the gradients at and beside Pu. In our tests it moved some heavy elements' by next to nothing, and Bi's in Bi₂Se₃ by over half.", "The remaining notes are on the crystal's structure and ground state.", "With spin–orbit coupling a gap in r²SCAN+U is usually too narrow, so it needn't be nearer the real one than the gap without.", "r²SCAN+U can choose the wrong magnetic order, or give one to a crystal that really has none."], "caution": "The crystal's structure or ground state is in some doubt; see the notes after the results.", "structure": {"cell": {"a": 5.897, "c": 11.301}, "sites": [["K", "2a", 0, 0, 0], ["K", "2c", 0, 0.5, 0.25], ["Sr", "2b", 0, 0, 0.5], ["Pu", "2d", 0, 0.5, 0.75], ["F", "16j", 0.2143, 0.27, 0.6326]], "relaxed_in": "r²SCAN+U (U = 1 eV on Pu)", "starting_structure": "a calculated one from the Alexandria database"}, "values": {"sites": {"K1": {"Vzz_1e21_V_per_m2": 0.174, "asymmetry": 0.5, "Vzz_axis": "at 17° to its shortest bond (to F)", "isotope": "39K", "quadrupole_coupling_size_MHz": 0.254, "highest_NQR_line_MHz": 0.132}, "K2": {"Vzz_1e21_V_per_m2": 2.0, "asymmetry": 0.0, "Vzz_axis": "at 66° to its shortest bond (to F)", "isotope": "39K", "quadrupole_coupling_size_MHz": 2.92, "highest_NQR_line_MHz": 1.46}, "Sr": {"Vzz_1e21_V_per_m2": 1.49, "asymmetry": 0.7, "isotope": "87Sr", "quadrupole_coupling_size_MHz": 11.0, "highest_NQR_line_MHz": 1.75}, "Pu": {"Vzz_1e21_V_per_m2": null}, "F": {"Vzz_1e21_V_per_m2": 5.32, "asymmetry": 0.04}}}, "ground_state": {"method": "r²SCAN+U", "program": "dft", "energy_above_hull_meV_per_atom": 5, "magnetic_order": "ferromagnetic", "kind_of_order_is_decided_in_this_method": false}, "notes_on_the_results": {"notes": ["In 10²¹ V/m², Vzz comes out as +9.3 (asymmetry 0.40) at Pu. That isn't given as a value, since the f shell may be partly filled, and this calculation can't be relied on for which of its orbitals are filled.", "The gradients are those of the magnetic state, whose order, uneven filling of the orbitals or slight distortion can give a site a gradient or an asymmetry that the structure's symmetry forbids. Where it makes a site's atoms differ, the largest is given. Vzz runs from +3.16 to +5.32 at F. An NQR line leaves out the hyperfine field of that order, which would split it.", "The remaining notes are on the crystal's structure and ground state.", "The ground state's moments on plutonium are the spins alone, without the orbital moments that spin–orbit coupling brings. The real moments on plutonium, and their order, may be quite different, or they may vanish.", "The magnetic order is undecided, since the lowest states are too close to rank with confidence.", "An order of the f orbitals shifts atoms by up to 0.03 Å, which is averaged out in the structure that is given.", "The electrons with a U may settle in several states, and this is the lowest that a search found in this cell."]}, "run_times": {"this_property": ["r²SCAN+U single point with electric field gradients (12 atoms, 200 k-points, spin-polarised): 46 s on 16 vCPUs (Intel Xeon)."]}}